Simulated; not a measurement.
{"formula": "Cs3VF6", "space_group": "P2_1/c", "property": "electric field gradients and quadrupole couplings", "method": {"name": "r²SCAN+U (U = 1 eV on V)", "program": "dft", "known_error": "In our tests on 74 crystals, none a known magnet or with a U, 83 quadrupole couplings lay typically 10% from the measured ones, but small ones can be far off, and in four salts with nearly degenerate d orbitals Fe's Mössbauer splittings were mostly 1.6 to 3 times too large."}, "notes": ["The gradients are for atoms at rest. Vzz is the tensor's principal value of largest size. A coupling is the size of eQVzz/h, for the isotope's tabulated quadrupole moment Q (Stone, IAEA, INDC(NDS)-0833, 2021). A site's number counts its element's sites in the structure's order.", "The gradients are those of the magnetic state, whose order, uneven filling of the orbitals or slight distortion can give a site a gradient or an asymmetry that the structure's symmetry forbids. Where it makes a site's atoms differ, the largest is given. An NQR line leaves out the hyperfine field of that order, which would split it.", "The remaining notes are on the crystal's structure and ground state.", "In our tests on five chlorides and bromides, the gap in r²SCAN with a U was up to 1.5 eV too narrow. We have tested no fluoride, whose gap may be several eV too narrow.", "r²SCAN+U can choose the wrong magnetic order, or give one to a crystal that really has none."], "caution": "Some of these results are doubtful; see the notes after them.", "structure": {"cell": {"a": 6.789, "b": 6.606, "c": 11.457, "beta": 124.44}, "sites": [["Cs", "2a", 0, 0, 0], ["Cs", "4e", 0.2609, 0.017, 0.7547], ["V", "2d", 0.5, 0, 0.5], ["F", "4e", 0.2331, 0.0075, 0.3007], ["F", "4e", 0.325, 0.6913, 0.0391], ["F", "4e", 0.359, 0.225, 0.5393]], "relaxed_in": "r²SCAN+U (U = 1 eV on V)", "starting_structure": "a calculated one from the Alexandria database"}, "values": {"sites": {"Cs1": {"Vzz_1e21_V_per_m2": -3.48, "asymmetry": 0.47, "isotope": "133Cs", "quadrupole_coupling_size_MHz": 0.288, "highest_NQR_line_MHz": 0.06}, "Cs2": {"Vzz_1e21_V_per_m2": -2.76, "asymmetry": 0.8, "isotope": "133Cs", "quadrupole_coupling_size_MHz": 0.228, "highest_NQR_line_MHz": 0.046}, "V": {"Vzz_1e21_V_per_m2": 8.54, "asymmetry": 0.06, "Vzz_axis": "at 54° to its shortest bond (to F)", "isotope": "51V", "quadrupole_coupling_size_MHz": 10.7, "highest_NQR_line_MHz": 2.3}, "F1": {"Vzz_1e21_V_per_m2": 5.17, "asymmetry": 0.46}, "F2": {"Vzz_1e21_V_per_m2": 5.0, "asymmetry": 0.33}, "F3": {"Vzz_1e21_V_per_m2": 5.08, "asymmetry": 0.3}}}, "ground_state": {"method": "r²SCAN+U", "program": "dft", "energy_above_hull_meV_per_atom": 0, "magnetic_order": "ferromagnetic", "kind_of_order_is_decided_in_this_method": false}, "notes_on_the_results": {"notes": ["Among the atoms of V, Vzz lies along 2 different directions.", "By Löwdin's projections, V's d orbitals hold 3.08 electrons, and dxy + dx²−y² − (dxz + dyz)/2 − dz² is +0.56, with z along the axis of Vzz. These counts move charge from anions to cations, so they compare only between sites with like neighbours, and to about 0.03 electron. A positive imbalance makes Vzz more positive, but uneven p orbitals, which aren't counted, often outweigh it.", "Where the asymmetry is near 1, Vzz's sign and axis say little.", "The remaining notes are on the crystal's structure and ground state.", "The magnetic order is undecided, since the lowest states are too close to rank with confidence.", "The electrons with a U may settle in several states, and this is the lowest that a search found in this cell."]}, "run_times": {"this_property": ["r²SCAN+U single point with electric field gradients (20 atoms, 96 k-points, spin-polarised): 78 s on 16 vCPUs (Intel Xeon).", "r²SCAN+U single point (20 atoms, 96 k-points, spin-polarised): 95 s on 16 vCPUs (Intel Xeon).", "Together these used 46 vCPU-minutes."]}}